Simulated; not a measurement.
{"formula": "CsHgRuBr6", "space_group": "C2", "property": "band gap", "method": {"name": "HSE06, without phonons or spin–orbit coupling", "program": "dft", "known_error": "In our one test on a magnet of a 4d or 5d metal HSE06's gap was about 2 eV wider than the measured one, and in 44 magnetic insulators of 3d metals it missed by 0.7 eV on average."}, "notes": ["Spin–orbit coupling, which is left out, may change this gap.", "An atomic sphere holds only a third to three quarters of a 4d or 5d ion's spin.", "Coordinates of k are in the reciprocal axes of the conventional cell.", "The remaining notes are on the crystal's structure and ground state.", "The magnetic orders were compared without spin–orbit coupling, which is strong on Ru, and can change which is lowest.", "r²SCAN+rVV10 can choose the wrong magnetic order, or give one to a crystal that really has none."], "caution": "The crystal's structure or ground state is in some doubt; see the notes after the results.", "structure": {"cell": {"a": 7.057, "b": 11.777, "c": 7.948, "beta": 91.47}, "sites": [["Cs", "2a", 0, 0, 0], ["Hg", "2b", 0, 0.321, 0.5], ["Ru", "2b", 0, 0.6669, 0.5], ["Br", "4c", 0.1439, 0.5119, 0.6814], ["Br", "4c", 0.1601, 0.8089, 0.6833], ["Br", "4c", 0.2179, 0.1699, 0.6888]], "relaxed_in": "r²SCAN+rVV10", "starting_structure": "a calculated one from the Alexandria database"}, "values": {"band_gap_eV": 1.79, "gap_type": "direct", "valence_top_at": "zone-boundary point k = (0, 1, 0)", "conduction_bottom_at": "zone-boundary point k = (0, 1, 0)", "least_direct_gap_eV": 1.79, "band_gap_with_spin_orbit_eV": null, "sizes_of_the_largest_moments_within_atomic_spheres_μB": {"Ru": 0.79}}, "ground_state": {"method": "r²SCAN+rVV10", "program": "dft", "energy_above_hull_meV_per_atom": 72, "band_gap_eV": 0.51, "band_gap_with_spin_orbit_eV": 0.48, "magnetic_order": "ferromagnetic", "kind_of_order_is_decided_in_this_method": false}, "notes_on_the_results": {"notes": ["Both edges belong to the minority spin.", "HSE06 with spin–orbit coupling isn't set up here for magnets. The change that the coupling makes in r²SCAN+rVV10 would leave a gap of 1.76 eV, but what it does to this partly filled shell there needn't hold in HSE06.", "The remaining notes are on the crystal's structure and ground state.", "The crystal's relaxation began in space group P312 with 9 atoms in the primitive cell, and didn't keep that symmetry.", "The magnetic order is undecided, since an order that lay near or below parallel spins in rougher runs has no final run on this structure."]}, "run_times": {"this_property": ["HSE06 single point with band energies (9 atoms, 3×3×3 k-mesh, bands at 7 k-points, spin-polarised): 73 s on 16 vCPUs (Intel Xeon)."]}}